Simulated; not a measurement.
{"formula": "Pd6GaSb", "space_group": "P4/mmm", "property": "orbital make-up of the electronic states", "method": {"name": "r²SCAN, with Löwdin's projections of the states", "program": "our DFT code", "known_error": "In our tests on 61 crystals, our DFT code and VASP agreed within 0.05 eV on a centre and 1 point on a share nine times in ten, but another choice of orbitals often changes a share by 10 to 60% of itself, and typically moves a centre by 0.1 eV, or by 0.3 for an early metal's d and 0.7 for a metal's p."}, "notes": ["Our DFT code projects the states on free atoms' orbitals, made orthogonal by Löwdin's method, and our own script averages over energy, so counts and shares are approximate.", "A shell's centre is the mean energy of the middle 80% of its filled states, over all its element's atoms, and its marks are the means around their 10% and 90% points. Its count includes its share of the bonds, so a formally empty shell has one too.", "Energies are from the Fermi level, and states are counted down to −12 eV, or −17 for Ga 4s, Ga 4p, Sb 5s and Sb 5p. A shell may have gaps between its marks, so its centre is a mean and needn't be a level. Weight in a distant band can pull a mark far out, and the centre too.", "Densities of states are of both spins, and are converged to about 5%, except beside narrow peaks and in dips. Those at the Fermi level are averaged over about 0.1 eV, so beside a steep edge they take in its tail.", "The rest of the states lies in shells that aren't named, such as most elements' outer s, or in no orbital, as between the atoms. Most metals' empty p shells aren't projected on, so their neighbours' counts and shares take in part of that weight.", "These states are calculated without spin–orbit coupling, which would split Sb 5p."], "structure": {"cell": {"a": 3.96, "c": 7.865}, "sites": [["Pd", "1a", 0, 0, 0], ["Pd", "1b", 0, 0, 0.5], ["Pd", "4i", 0, 0.5, 0.2425], ["Ga", "1c", 0.5, 0.5, 0], ["Sb", "1d", 0.5, 0.5, 0.5]], "relaxed_in": "r²SCAN", "starting_structure": "a calculated one from the Alexandria database"}, "values": {"filled_shells": {"Pd 4d": {"electrons_per_atom": 9.3, "centre_eV": -2.75, "lower_mark_eV": -4.8, "upper_mark_eV": -0.9}, "Ga 4s": {"electrons_per_atom": 1.3, "centre_eV": -6.29, "lower_mark_eV": -8.2, "upper_mark_eV": -0.7}, "Ga 4p": {"electrons_per_atom": 1.9, "centre_eV": -3.82, "lower_mark_eV": -5.8, "upper_mark_eV": -1.4}, "Sb 5s": {"electrons_per_atom": 1.6, "centre_eV": -9.75, "lower_mark_eV": -11.5, "upper_mark_eV": -1.2}, "Sb 5p": {"electrons_per_atom": 3.0, "centre_eV": -4.91, "lower_mark_eV": -6.4, "upper_mark_eV": -1.7}}, "states_at_the_fermi_level_per_eV_per_atom": 0.26, "mean_states_per_eV_per_atom_in_ranges_from_the_fermi_level": {"−1.5 to 0 eV": 1.16, "−0.3 to 0 eV": 0.66, "0 to 0.3 eV": 0.13, "0 to 1.5 eV": 0.34}, "shares_at_the_fermi_level_percent": {"Pd 4d": 85, "Sb 5p": 4, "Ga 4s": 4, "Ga 4p": 2, "the rest": 6}, "states_at_the_fermi_level_per_eV_per_atom_of_its_element": {"Pd 4d": 0.3, "Ga 4s": 0.077, "Ga 4p": 0.038, "Sb 5s": 0.003, "Sb 5p": 0.08}}, "ground_state": {"method": "r²SCAN", "program": "our DFT code", "energy_above_hull_meV_per_atom": 26, "magnetic_order": "none"}, "notes_on_the_results": {"notes": ["Within 1.5 eV of the Fermi level the density of states, per eV and atom and averaged over about 0.1 eV, is highest (1.88) at −1.30 eV. Within 1.5 eV of the Fermi level it is lowest (0.11) at +0.20 eV."]}, "run_times": {"this_property": ["Our DFT code, r²SCAN single point with density of states (8 atoms, 405 k-points, 2,601-point k-mesh for the density of states): 12 s on 16 vCPUs (AMD EPYC)."]}}